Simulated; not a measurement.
{"formula": "PbSe2", "space_group": "C2/m", "property": "infrared spectrum", "method": {"name": "r²SCAN+rVV10, from the harmonic vibrations at Γ and the Born charges, with the response to a field in r²SCAN", "program": "dft", "known_error": "In our tests of r²SCAN on 200 measured infrared and Raman lines of 41 crystals, half of the frequencies were within 1.6% and nine in ten within 7%, soft ones worst, but no intensity was compared with a measurement."}, "notes": ["By symmetry, the optical modes are 6Ag + 3Bg, seen in Raman spectra alone; and 2Au + 4Bu, seen in infrared spectra alone.", "Only a few kinds of bond are examined in naming a mode's motion, so it may also stretch others.", "The lines are at their harmonic, transverse frequencies, and a negative one is imaginary. Stability away from Γ wasn't calculated. Intensities are areas, averaged over directions and for a mole of the formula as it's written. A relative one has the largest as 100, and is null where symmetry forbids the line. Brackets give the direction of the field that is absorbed. Only the main shares of the kinetic energy are given.", "The values leave out spin–orbit coupling.", "The remaining notes are on the crystal's structure and ground state.", "With spin–orbit coupling a gap in r²SCAN+rVV10 is usually too narrow, so it needn't be nearer the real one than the gap without."], "caution": "Some of these results are doubtful; see the notes after them.", "values": {"infrared_active_lines": 6, "strongest_line_cm-1": null, "as_calculated_for_the_unstable_structure": {"strongest_line_cm-1": 76, "its_intensity_km_per_mol": 196, "total_intensity_km_per_mol": 493, "highest_polar_longitudinal_frequency_cm-1": 146, "lines": [{"frequency_cm-1": -22, "symmetry": "Bg", "relative_intensity": null, "raman_active": true, "kinetic_energy": "Pb 57%, Se 43%"}, {"frequency_cm-1": 29, "symmetry": "Ag", "relative_intensity": null, "raman_active": true, "kinetic_energy": "Pb 81%, Se 19%"}, {"frequency_cm-1": 57, "symmetry": "Bu (⊥ b)", "relative_intensity": 23, "raman_active": false, "kinetic_energy": "Se 71%, Pb 29%", "motion": "shifts Se₂ groups"}, {"frequency_cm-1": 76, "symmetry": "Au (∥ b)", "relative_intensity": 100, "raman_active": false, "kinetic_energy": "Se 60%, Pb 40%", "motion": "shifts Se₂ groups"}, {"frequency_cm-1": 79, "symmetry": "Bu (⊥ b)", "relative_intensity": 19, "raman_active": false, "kinetic_energy": "Se 80%, Pb 20%", "motion": "shifts Se₂ groups"}, {"frequency_cm-1": 79, "symmetry": "Ag", "relative_intensity": null, "raman_active": true, "kinetic_energy": "Pb 97%"}, {"frequency_cm-1": 89, "symmetry": "Bg", "relative_intensity": null, "raman_active": true, "kinetic_energy": "Se 60%, Pb 40%", "motion": "turns Se₂ groups"}, {"frequency_cm-1": 96, "symmetry": "Bg", "relative_intensity": null, "raman_active": true, "kinetic_energy": "Se 98%", "motion": "turns Se₂ groups"}, {"frequency_cm-1": 98, "symmetry": "Au (∥ b)", "relative_intensity": 14, "raman_active": false, "kinetic_energy": "Se 97%", "motion": "shifts Se₂ groups"}, {"frequency_cm-1": 107, "symmetry": "Bu (⊥ b)", "relative_intensity": 62, "raman_active": false, "kinetic_energy": "Se 80%, Pb 20%", "motion": "shifts Se₂ groups"}, {"frequency_cm-1": 118, "symmetry": "Ag", "relative_intensity": null, "raman_active": true, "kinetic_energy": "Se 83%, Pb 17%", "motion": "turns Se₂ groups"}, {"frequency_cm-1": 132, "symmetry": "Bu (⊥ b)", "relative_intensity": 33, "raman_active": false, "kinetic_energy": "Se 82%, Pb 18%", "motion": "shifts Se₂ groups"}, {"frequency_cm-1": 143, "symmetry": "Ag", "relative_intensity": null, "raman_active": true, "kinetic_energy": "Se 95%", "motion": "turns Se₂ groups"}, {"frequency_cm-1": 269, "symmetry": "Ag", "relative_intensity": null, "raman_active": true, "kinetic_energy": "Se 100%", "motion": "stretches Se–Se"}, {"frequency_cm-1": 272, "symmetry": "Ag", "relative_intensity": null, "raman_active": true, "kinetic_energy": "Se 100%", "motion": "stretches Se–Se"}]}}, "structure": {"cell": {"a": 10.171, "b": 4.447, "c": 8.493, "beta": 110.53}, "sites": [["Pb", "4i", 0.2, 0, 0.2301], ["Se", "4i", 0.1231, 0, 0.5349], ["Se", "4i", 0.4898, 0, 0.1355]], "relaxed_in": "r²SCAN+rVV10", "starting_structure": "a calculated one from the Alexandria database"}, "ground_state": {"method": "r²SCAN+rVV10", "program": "dft", "energy_above_hull_meV_per_atom": 98, "magnetic_order": "none"}, "notes_on_the_results": {"notes": ["No line or strength counts as a value, since the structure is unstable.", "The Born charges, as means over directions and each element's atoms, are 3.75 for Pb and −1.87 for Se. A line's dipole needn't follow from the mean Born charges, since their principal values run from 2.95 to 4.51 for Pb and from −2.57 to −0.91 for Se.", "An imaginary frequency means that in r²SCAN+rVV10 the crystal would distort along that vibration. Moving the atoms along the vibration at 22i cm⁻¹ would lower the space group to P-1.", "The remaining notes are on the crystal's structure and ground state.", "Another structure of this formula, one from the Materials Project in space group I4/mcm, lies 68 meV per atom below the crystal.", "Spin–orbit coupling narrows the gap in r²SCAN+rVV10 little, if at all. In our tests on such compounds of Pb, Bi or Po, that gap was typically 20 to 30% narrower than HSE06's, which may itself be too wide."]}, "run_times": {"this_property": ["r²SCAN+rVV10 finite-difference Γ-point phonons with their ground state (6 atoms, 240 k-points): 55 s on 16 vCPUs (Intel Xeon).", "r²SCAN DFPT permittivity and Born charges with their ground state (6 atoms, 240 k-points, 1,728-point k-mesh for the density and further k-points of its own for the field's response): 2.2 min on 16 vCPUs (AMD EPYC).", "Together these used 49 vCPU-minutes."]}}